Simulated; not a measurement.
{"formula": "Zn3SeS2", "space_group": "Cc", "property": "point defect", "of": {"defect": "N on S's site", "site": ["S", "4a", 0.3857, 0.2524, 0.6301]}, "method": {"name": "HSE06 supercell at one k-point, with the atoms held where r²SCAN left them after a search in PBEsol, and corrected for its size", "program": "VASP 6.6.1, with our DFT code for the band gap and the permittivities, and pydefect 0.10.1 for the correction", "known_error": "Only two deep acceptors' levels were checked, which were 0.06 and 0.13 eV deeper than measured."}, "notes": ["Only the nearest neighbours are listed, so longer bonds may be left out.", "The remaining notes are on the crystal's structure and ground state.", "The gap in r²SCAN is typically 20 to 30% too narrow, by our tests."], "caution": "Some of these results are doubtful; see the notes after them.", "values": {"host_band_gap_eV": 2.98, "stable_charges": [0, -1], "transition_levels": [{"charges": "0/-1", "above_valence_band_eV": 0.1, "below_conduction_band_eV": 2.89, "kind": "shallow acceptor"}]}, "structure": {"cell": {"a": 6.712, "b": 11.63, "c": 6.71, "beta": 109.46}, "sites": [["Zn", "4a", 0, 0.0828, 0], ["Zn", "4a", 0.0152, 0.2437, 0.5009], ["Zn", "4a", 0.0183, 0.4102, 0.0132], ["Se", "4a", 0.386, 0.0848, 0.1288], ["S", "4a", 0.3857, 0.2524, 0.6301], ["S", "4a", 0.3865, 0.417, 0.1297]], "relaxed_in": "r²SCAN", "starting_structure": "a calculated one from the Alexandria database"}, "ground_state": {"method": "r²SCAN", "program": "our DFT code", "energy_above_hull_meV_per_atom": 6, "magnetic_order": "none"}, "notes_on_the_results": {"notes": ["Charges from +1 to −1 were calculated, in a supercell of 48 atoms whose images lie 10.3 Å apart. There, at one mean-value k-point, away from Γ, VASP relaxed eleven defect structures with PBEsol, and then, with r²SCAN, the best at each charge that the defect held. A relaxation stops, often at its first step in the second functional, once it is predicted to gain under 4 meV more in the first or 8 meV in the second, and that gain is counted. One that runs out of steps may have up to 50 meV left. The size correction (after Kumagai and Oba) uses a static permittivity of 8.9. Of two sites it is on the one that is lowest at a charge of −1, by 0.00 eV in PBEsol. Its other charges were started only there, and on another site its levels may differ.", "VASP then ran HSE06 on three of the defect's structures and on the perfect cell, with the atoms held. Those are the states that were stable in r²SCAN or might become so, and the hybrid hasn't tested any other charge. The valence-band top is the perfect cell's highest level, moved by r²SCAN's step from its k-point to the true top, and the gap of 3.0 eV is HSE06's by our DFT code.", "As the Fermi level rises through the gap, the defect's charge goes from 0 to −1. (0/−1) is shallow: no deeper state of its hole was found, and a hydrogen-like model with a calculated band mass of 0.56 free-electron masses binds it by roughly 0.096 eV. No positive state was found to be stable in the gap (though the crossing (+1/−1) lies only 0.05 eV inside the valence band).", "Counting from the valence-band top, the study from r²SCAN's energies, in the same gap, has (0/−1) shallow, about 0.096 eV from the valence-band top by a hydrogen-like model.", "At a charge of −1, it has 4 Zn at 1.96 Å, where S had 4 Zn at 2.34 Å.", "In HSE06 some of the charge is in a band at a charge of 0, so that state is left out.", "These further numbers aren't settled. A state at a charge of 0 isn't counted, since some of the charge is in a band. If it is counted, then by HSE06's own states, at +1, 0 and −1, (0/−1) lies 0.31 eV above the valence-band top. The energy of so spread a hole depends on the cell. At its one k-point, the perfect crystal's highest filled level lies 0.09 eV below the valence-band top, and the hole gains up to 0.13 eV by exchange with itself.", "A shallow level's depth isn't the hybrid's own, since the model takes its mass and permittivity from the study in r²SCAN. HSE06 often makes so wide a gap too narrow, by a few tenths of an eV or, in the widest, by over 2 eV, so levels may lie further from one edge or both than is given, and one just inside the true gap may be missed."]}, "run_times": {"this_property": ["Our DFT code, r²SCAN single point (12 atoms, 36 k-points): 7 s on 4 vCPUs (Intel Xeon 6975P-C).", "Our DFT code, HSE06 single point with band energies (12 atoms, 36 k-points, bands at 1 k-point): 80 s on 16 vCPUs (AMD EPYC).", "Our DFT code, r²SCAN single point with band energies (12 atoms, 100 k-points, bands at 4 k-points): 27 s on 4 vCPUs (AMD EPYC).", "Our DFT code, r²SCAN DFPT Γ-point phonons, permittivity and Born charges with their ground state (12 atoms, 4×4×4 k-mesh, further k-points of its own for the field's response): 79 s on 16 vCPUs (AMD EPYC).", "pydefect, finite-size charge corrections, 12 runs: 1 to 2 s each on 4 vCPUs, summing to 23 s.", "Its runs, timed or not, include those on the perfect crystal, and the semilocal search for the defect's structures."]}}